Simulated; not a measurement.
{"formula": "ErCd3", "space_group": "Cmcm", "property": "surface energy and work function", "of": {"face": "(0 1 0)", "termination": "2 Cd, with Er at 0.42 Å beneath it as cut"}, "method": {"name": "r²SCAN on a slab", "program": "our DFT code", "known_error": "In our r²SCAN tests, work functions were 0.2 eV too low on average and up to 0.7 (37 faces of 16 crystals), and five elements' mean surface energies within 21% of measurement; compounds' are untested."}, "notes": ["The surface stress is rough: in our test on one face of a metal, it went from 0.8 to 1.9 N/m with the mesh and the thickness.", "The cut breaks 23.5 Cd–Cd (3.14 to 3.28 Å), 11.8 Er–Cd (3.18 Å) and 5.9 Er–Er (3.74 Å) bonds per nm², for the two new faces together.", "The slab is bare and stoichiometric. A learned potential (PET-OMat) chose its cut and starting positions, from which r²SCAN relaxed it. A reconstruction may have been missed, and no other thickness was tried.", "The remaining notes are on the crystal's structure and ground state.", "Er is calculated as trivalent, with its 4f electrons held in the core, so their moment and levels are left out. Its PAW file is pslibrary's, regenerated with an added f projector that was set by agreement with VASP."], "structure": {"cell": {"a": 7.085, "b": 10.733, "c": 4.796}, "sites": [["Er", "4c", 0, 0.1338, 0.25], ["Cd", "4c", 0, 0.6763, 0.25], ["Cd", "8g", 0.215, 0.4053, 0.25]], "relaxed_in": "r²SCAN", "starting_structure": "a calculated one from the Materials Project", "slab": {"atoms": 24, "thickness_A": 16.1, "surface_cell": {"a": 4.8, "b": 7.08, "gamma": 90.0}}}, "values": {"surface_energy_J_per_m2": 0.97, "work_function_eV": 3.98, "tensile_surface_stress_averaged_over_directions_N_per_m": 0.7, "outer_atoms_move_out_from_slab_middle_A": {"Cd": -0.09}}, "ground_state": {"method": "r²SCAN", "program": "our DFT code", "energy_above_hull_meV_per_atom": 0, "magnetic_order_without_4f_moments": "none"}, "notes_on_the_results": {"notes": ["Another cut of this face gives 0.95 J/m²."]}, "run_times": {"this_property": ["The learned potential PET-OMat, first guess at the structure, which DFT may not use (8 atoms): 8 s on 4 vCPUs (AMD EPYC).", "The learned potential PET-OMat, screening and relaxations of candidate slabs, 3 runs (at most 112 atoms): from 27 s (1 face) to 2.3 min (12 faces) on 16 vCPUs (AMD EPYC), summing to 3.7 min.", "Our DFT code, r²SCAN relaxation in a fixed cell, 4 runs (24 atoms, cell with vacuum, 4 steps): from 35 s to 43 s (both of those: 48 k-points) on 16 vCPUs (AMD EPYC), summing to 2.5 min.", "Our DFT code, r²SCAN single point, 7 runs: from 15 s (8 atoms, 1,134 k-points) to 40 s (24 atoms, 96 k-points, cell with vacuum) on 16 vCPUs (AMD EPYC), summing to 3.4 min.", "Together these used 2.6 vCPU-hours.", "These runs were for 4 cuts of its faces together."]}}